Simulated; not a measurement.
{"material": "amorphous As₃₀Ge₁₂S₃₂Te₂₆", "nominal_atomic_percent": {"As": 30.0, "Ge": 12.0, "S": 32.0, "Te": 26.0}, "how_its_cells_were_made": "A learned potential (a NEP) cooled 6 melts of about 100 atoms (starting temperature 1200 K) at 0.7 K/ps, under 0.3 GPa, and another, PET-MAD, annealed them. VASP, in r²SCAN+rVV10 without spin, then relaxed each glass's atoms and volume at 0 K. The melts were cooled under a load, which was chosen to bring six trial glasses near their measured densities. So fast a quench leaves more disorder than a real glass has, and the composition may really crystallise or unmix.", "cell": "Number 1 of 6. One cell's values scatter about the glass's.", "atoms_in_the_cell": {"As": 30, "Ge": 12, "S": 32, "Te": 26}, "structure": {"method": "A learned potential's quench, last relaxed in r²SCAN+rVV10 by our DFT code.", "cubic_cell_side_angstrom": 14.306, "positions_angstrom": {"As": [[2.42, 7.12, 14.2], [4.11, 5.72, 0.99], [7.36, 5.82, 5.54], [3.52, 9.16, 0.85], [9.5, 0.47, 10.17], [7.9, 1.07, 6.58], [11.13, 4.73, 7.87], [8.62, 12.04, 5.85], [1.68, 13.56, 6.06], [9.28, 11.49, 8.31], [12.51, 12.58, 2.88], [10.63, 11.08, 2.3], [9.4, 7.51, 0.8], [6.0, 6.85, 3.68], [13.89, 10.75, 3.92], [2.33, 8.79, 5.12], [12.61, 9.51, 8.56], [8.94, 12.94, 2.7], [2.81, 1.38, 5.42], [12.13, 3.48, 9.78], [3.66, 3.6, 14.04], [5.99, 6.19, 13.7], [10.59, 10.74, 11.34], [12.49, 2.53, 1.82], [0.96, 5.07, 9.94], [14.31, 3.18, 8.6], [4.75, 9.52, 13.01], [0.14, 0.03, 0.75], [0.59, 1.67, 4.2], [4.81, 12.1, 10.22]], "Ge": [[7.78, 4.8, 9.53], [11.17, 12.9, 7.6], [0.18, 9.45, 1.88], [3.14, 13.39, 12.99], [3.15, 1.37, 10.26], [9.23, 7.94, 3.25], [4.78, 1.79, 2.54], [9.3, 7.73, 10.44], [6.26, 13.54, 0.53], [7.21, 8.14, 8.55], [6.75, 3.49, 5.06], [9.27, 13.05, 13.41]], "S": [[8.36, 2.03, 4.54], [7.17, 13.58, 12.79], [11.28, 0.51, 8.81], [8.17, 13.17, 9.3], [14.07, 0.48, 5.97], [4.25, 0.26, 4.06], [1.69, 10.5, 0.56], [6.87, 13.42, 5.95], [7.17, 11.88, 1.73], [9.03, 3.79, 7.94], [6.61, 1.27, 1.38], [9.63, 10.86, 13.42], [2.97, 2.11, 1.34], [6.01, 2.35, 6.84], [13.22, 12.42, 0.75], [12.93, 1.43, 14.17], [7.42, 8.91, 10.65], [10.7, 13.81, 11.87], [9.13, 5.62, 11.13], [9.4, 7.73, 8.18], [9.81, 14.13, 0.97], [10.67, 3.51, 1.27], [11.0, 8.5, 11.57], [2.88, 11.84, 11.38], [5.15, 3.75, 3.5], [4.16, 12.75, 0.57], [0.96, 13.76, 13.04], [4.19, 0.85, 12.22], [6.38, 8.36, 14.14], [6.14, 6.16, 8.77], [10.38, 13.52, 5.58], [7.21, 8.77, 3.88]], "Te": [[0.17, 9.21, 10.37], [13.38, 7.57, 6.89], [1.41, 7.45, 3.02], [1.73, 12.39, 3.54], [11.67, 6.18, 1.12], [0.56, 1.3, 10.36], [6.13, 9.93, 7.02], [14.02, 4.12, 4.87], [13.47, 11.75, 7.45], [3.88, 10.77, 4.27], [3.99, 10.08, 8.72], [7.81, 5.47, 1.21], [4.0, 3.84, 10.26], [4.3, 14.1, 8.53], [12.97, 5.67, 11.0], [6.57, 2.88, 10.75], [3.45, 7.61, 11.78], [4.09, 6.96, 5.68], [0.21, 4.45, 1.59], [11.74, 2.99, 5.94], [10.9, 9.61, 4.44], [12.76, 8.63, 0.18], [1.43, 6.96, 8.13], [1.18, 4.05, 13.32], [9.71, 5.67, 4.42], [13.16, 11.37, 11.53]]}}, "density": {"method": "The volume that VASP's r²SCAN+rVV10 gave after the learned potential's quench.", "known_error": "It was about 4% under the measured density in 32 chalcogenide glasses and films.", "g_per_cm3": 4.23}, "thermal_conductivity": {"method": "Calculated by the harmonic theory of Allen and Feldman, in r²SCAN+rVV10 without spin, by our plane-wave PAW DFT code. That relaxed the cell's atoms again at its volume, to 0.003 eV/Å, and found its force constants by perturbation theory, at 300 eV and Γ. They were interpolated to 4×4×4 wavevectors, with the long-ranged forces of the Born charges. A mode's diffusivity sums its couplings to the others by the heat flux, and we gave that sum's delta function a Gaussian's standard deviation of 0.47 meV, which is four spacings of the lower half of the modes. The modes have Bose–Einstein statistics, and the structure is frozen at every temperature. Anharmonicity, the long free paths of sound waves, any electrons' heat and a film's interfaces are left out.", "known_error": "It usually reads low, and it failed its check on changes. For about 35 chalcogenide glasses and films at room temperature, it gave a median of about 0.75 of the measured value, and 0.6 to 1.15 for eight in ten. Most bulk selenides read about 0.7, as did Ge₂Sb₂Te₅, the best-measured film, while one laboratory's films and two Te-rich glasses mostly read high. It followed the changes among bulk Ge–Ga–Se glasses, but among like tellurides it did worse than assuming none. Other temperatures are unchecked, and many such glasses soften or crystallise below 600 K.", "at_300_k_w_per_m_k": 0.143, "along_x_y_and_z_at_300_k_w_per_m_k": [0.167, 0.15, 0.112], "by_temperature_w_per_m_k": {"100 K": 0.128, "150 K": 0.136, "200 K": 0.14, "250 K": 0.142, "300 K": 0.143, "400 K": 0.144, "500 K": 0.145, "600 K": 0.145}}, "dielectric_response": {"method": "Perturbation theory in r²SCAN+rVV10 by our DFT code, on one shifted k-point, with the ions' part from the harmonic modes at Γ. One soft mode can dominate that part in a cell.", "known_error": "These weren't checked against measurements, and defect levels in a quenched cell's gap can inflate them. In 99 chalcogenide cells the electronic constant was a median 6% above that of a method in VASP, and the static one 9%. In this cell, the program warned that the k-points may be too few for this response.", "electronic_dielectric_constant": 9.08, "static_dielectric_constant": 12.2, "mean_born_charges_e": {"As": 1.07, "Ge": 2.66, "S": -1.64, "Te": -0.44}}, "run_times": ["r²SCAN+rVV10 relaxation, perturbation theory with a field and Allen–Feldman sums in our DFT code (100 atoms): 801 s on 16 vCPUs (AMD EPYC)."]}